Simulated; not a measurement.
{"material": "Nb2CS", "space_group": "P6_3/mmc (194)", "method": "Plane-wave PAW DFT in our DFT code, on a perfect, fully ordered crystal, which may really be disordered, or stable only at another pressure or temperature. The main method, r²SCAN, relaxed it at 0 K within its space group, and searched its primitive cell for a lower electronic or magnetic state. Its Fermi surface is in r²SCAN, PBEsol, LAK (the meta-GGA of Lebeda, Aschebrock and Kümmel), HSE06 and r²SCAN with spin–orbit coupling, all from that structure and any moments, with no further search. Spin–orbit coupling is left out unless it's named. The interpolated bands were cut into sheets at a row of energies, for a thermal mean at 295 K, and Chambers's formula was summed over the electrons' semiclassical orbits on them, without magnetic breakdown. Except in any section on phonons, the scattering isn't calculated. Every state is assumed to have either the same mean free path λ or the same relaxation time, whose size then cancels from the weak-field Hall coefficient. In r²SCAN with spin–orbit coupling the sheets are the program's coarser ones, since the run with the usual ones failed. The Hall tensors for assumed scattering in r²SCAN with spin–orbit coupling, at 295 K, and any bands' parts of them, come instead from further runs, in which our own code summed the weak-field limit of Chambers's formula over the sheets' triangles, with no orbits. Those sheets were cut at the usual accuracy.", "definitions": "The Hall tensor R is that of E = (R B) × J, and is negative for electrons. Its mean is a third of its trace. The Hall density is 1/|eR|, from that mean, and counts the carriers only for a single round pocket. ρλ is the resistivity times an equal path, and its mean is that of the mean conductivity. The Hall mobility is the size of the mean R over the mean resistivity, so in an anisotropic metal it mixes directions. It's left out where the anisotropy is extreme, or puts it above the mobility for every choice of axes. The ballistic conductance is per area of the named plane. x lies along a, y in the plane of a and b, and z at right angles to both.", "tests": "Our tests, as shares of a Hall tensor's largest component (or of 0.5e-10 m³/C, if that is more), for assumed scattering: in the main method, finer meshes and sheets moved about 4,000 metals' tensors at 0 K by a median 0.3%, about one in 100 by over 10%, and the worst by 56%. Our own sum over the triangles stands in for the orbits where the usual sheets failed, where ρλ differs over tenfold between directions, or where the tensors at 0 and 295 K lie very far apart. In PBEsol, VASP with BoltzTraP2 repeated 131 cells of up to 8 atoms within a median 2.5% for equal paths and 5% for equal times, though a tenth were over about 20% off, and the worst 73%. The finer settings moved the mean transverse magnetoresistance at 100 T nm by a median 0.3% of itself and up to 20%, where it's over 0.001%. HSE06's k-mesh is twice as coarse as the others', and neither it nor the phonons' meshes were tested.", "lab_check": "Our Hall coefficients missed their lab check, which was fixed beforehand for equal paths. In 15 nonmagnetic compounds at room temperature, two of them silicides and none an aluminide, the main method's differed from the measured ones by a median 59%, with one sign wrong, and 5 of 14 elements' signs were wrong too. For equal times the compounds' differed by 57%, with no sign wrong. With the phonons' own scattering they differed by 39%, with no sign wrong, in the 14 that gave a value. Most of the measurements are of films or were read off figures, and three doubtful ones were left out. Other studies of three of our worst misses, which we looked for only afterwards, differ from those used by up to tenfold and lie nearer to ours, so these figures may overstate our errors up to twofold.", "series": ["Crystals in P6_3/mmc with 2 C, 2 S and 4 X in the primitive cell: Hall coefficients", "Crystals in P6_3/mmc with 2 C, 4 Nb and 2 X in the primitive cell: Hall coefficients"], "doubts": ["Some of these results are doubtful; see the notes after them."], "with_the_phonons'_scattering": "Its phonons weren't calculated, so its stability is unchecked too.", "Hall_coefficient_at_295_K_for_assumed_scattering_1e-10_m3_C": {"r²SCAN": {"equal_mean_free_paths": {"field along a": 0.768, "field along c": -0.185, "mean": 0.45}, "equal_relaxation_times": {"field along a": 0.415, "field along c": 1.34, "mean": 0.724}}, "PBEsol": {"equal_mean_free_paths": {"field along a": 0.53, "field along c": -0.1, "mean": 0.32}, "equal_relaxation_times": {"field along a": 0.372, "field along c": 1.36, "mean": 0.701}}, "LAK": {"equal_mean_free_paths": {"field along a": 0.7, "field along c": -0.084, "mean": 0.438}, "equal_relaxation_times": {"field along a": -0.059, "field along c": 1.27, "mean": 0.385}}, "HSE06": {"equal_mean_free_paths": {"field along a": 1.44, "field along c": -0.091, "mean": 0.932}, "equal_relaxation_times": {"field along a": 0.35, "field along c": 1.34, "mean": 0.682}}, "r²SCAN with spin–orbit coupling": {"equal_mean_free_paths": {"field along a": 0.803, "field along c": -0.163, "mean": 0.481}, "equal_relaxation_times": {"field along a": 0.421, "field along c": 1.45, "mean": 0.765}}}, "its_mean_for_equal_paths": {"sign": "All 5 methods with a value have it positive, though they share that assumption.", "range_across_methods_1e-10_m3_C": 0.612, "as_percent_of_their_mean_size": 120.0}, "from_that_mean": {"r²SCAN": {"sign": "as of holes", "Hall_density_1e22_per_cm3": 13.9, "Hall_density_per_atom": 1.92, "Hall_mobility_for_each_nm_of_path_cm2_V_s": 0.382}, "PBEsol": {"sign": "as of holes", "Hall_density_1e22_per_cm3": 19.5, "Hall_density_per_atom": 2.69, "Hall_mobility_for_each_nm_of_path_cm2_V_s": 0.279}, "LAK": {"sign": "as of holes", "Hall_density_1e22_per_cm3": 14.2, "Hall_density_per_atom": 1.97, "Hall_mobility_for_each_nm_of_path_cm2_V_s": 0.364}, "HSE06": {"sign": "as of holes", "Hall_density_1e22_per_cm3": 6.69, "Hall_density_per_atom": 0.925, "Hall_mobility_for_each_nm_of_path_cm2_V_s": 0.771}, "r²SCAN with spin–orbit coupling": {"sign": "as of holes", "Hall_density_1e22_per_cm3": 13.0, "Hall_density_per_atom": 1.79, "Hall_mobility_for_each_nm_of_path_cm2_V_s": 0.406}}, "by_band_in_r²SCAN_for_equal_paths": {"about": "The bands near the Fermi level, upwards in energy, but for those with next to no part. Two that a screw axis sticks together on a face of the zone count as one.", "bands": [{"percent_of_the_conductivity": 50.4, "part_of_the_mean_Hall_coefficient_1e-10_m3_C": 1.65}, {"percent_of_the_conductivity": 47.7, "part_of_the_mean_Hall_coefficient_1e-10_m3_C": -0.43}, {"percent_of_the_conductivity": 1.9, "part_of_the_mean_Hall_coefficient_1e-10_m3_C": -0.772}]}, "magnetoresistance": {"about": "The rise of the resistivity in a field, in % and to no finer than 0.001, for equal paths. It depends only on the field times the path. A mean is over fields and currents along x, y and z. These values have no lab check.", "transverse_mean": {"r²SCAN": {"100 T nm": 2.0, "1000 T nm": 52.0}, "PBEsol": {"100 T nm": 2.0, "1000 T nm": 52.0}, "LAK": {"100 T nm": 1.9, "1000 T nm": 51.0}, "HSE06": {"100 T nm": 1.7, "1000 T nm": 47.0}, "r²SCAN with spin–orbit coupling": {"100 T nm": 2.3, "1000 T nm": 66.0}}, "longitudinal_mean": {"r²SCAN": {"100 T nm": 0.58, "1000 T nm": 11.0}, "PBEsol": {"100 T nm": 0.64, "1000 T nm": 12.0}, "LAK": {"100 T nm": 0.54, "1000 T nm": 11.0}, "HSE06": {"100 T nm": 0.56, "1000 T nm": 12.0}, "r²SCAN with spin–orbit coupling": {"100 T nm": 0.53, "1000 T nm": 10.0}}, "in_r²SCAN_at_100_T_nm": {"field along x": {"current along x": 0.35, "current along y": 0.66, "current along z": 3.4}, "field along y": {"current along x": 0.66, "current along y": 0.36, "current along z": 3.4}, "field along z": {"current along x": 1.8, "current along y": 1.8, "current along z": 1.0}}}, "Fermi_surface": {"r²SCAN": {"rho_lambda_1e-16_ohm_m2": {"along a": 9.09, "along c": 28.8, "mean": 11.8}, "mean_speed_1e5_m_s": 5.91, "ballistic_conductance_1e15_S_m2": {"(0001)": 0.346, "(10-10)": 0.744, "(11-20)": 0.733, "(10-11)": 0.732}}, "PBEsol": {"rho_lambda_1e-16_ohm_m2": {"along a": 8.94, "along c": 26.9, "mean": 11.5}, "mean_speed_1e5_m_s": 5.64, "ballistic_conductance_1e15_S_m2": {"(0001)": 0.363, "(10-10)": 0.759, "(11-20)": 0.746, "(10-11)": 0.748}}, "LAK": {"rho_lambda_1e-16_ohm_m2": {"along a": 9.18, "along c": 32.1, "mean": 12.0}, "mean_speed_1e5_m_s": 6.0, "ballistic_conductance_1e15_S_m2": {"(0001)": 0.324, "(10-10)": 0.734, "(11-20)": 0.725, "(10-11)": 0.721}}, "HSE06": {"rho_lambda_1e-16_ohm_m2": {"along a": 9.17, "along c": 33.3, "mean": 12.1}, "mean_speed_1e5_m_s": 6.81, "ballistic_conductance_1e15_S_m2": {"(0001)": 0.319, "(10-10)": 0.734, "(11-20)": 0.723, "(10-11)": 0.721}}, "r²SCAN with spin–orbit coupling": {"rho_lambda_1e-16_ohm_m2": {"along a": 9.11, "along c": 29.8, "mean": 11.9}, "mean_speed_1e5_m_s": 5.84, "ballistic_conductance_1e15_S_m2": {"(0001)": 0.336, "(10-10)": 0.741, "(11-20)": 0.731, "(10-11)": 0.729}}}, "at_0_K": {"Hall_coefficient_1e-10_m3_C": {"r²SCAN": {"equal_mean_free_paths": {"field along a": 1.93, "field along c": -0.368, "mean": 1.17}, "equal_relaxation_times": {"field along a": 0.806, "field along c": 1.2, "mean": 0.938}}}, "largest_change_of_a_component_with_finer_meshes_and_sheets_in_r²SCAN": {"equal_mean_free_paths": {"1e-10_m3_C": 0.006, "percent_of_the_largest_component": 0.3}, "equal_relaxation_times": {"1e-10_m3_C": 0.002, "percent_of_the_largest_component": 0.2}}}, "copper_calculated_likewise": {"Hall_coefficient_at_295_K_1e-10_m3_C": {"with_the_phonons'_scattering": {"r²SCAN": -0.399, "PBEsol": -0.389, "RPBE": -0.477}, "equal_mean_free_paths": {"r²SCAN": -0.357, "PBEsol": -0.358, "LAK": -0.35, "HSE06": -0.375}, "equal_relaxation_times": {"r²SCAN": -0.452, "PBEsol": -0.453, "LAK": -0.444, "HSE06": -0.472}}, "transverse_magnetoresistance_at_100_T_nm_percent": {"r²SCAN": 0.027, "PBEsol": 0.027, "LAK": 0.027, "HSE06": 0.028}}, "structure_in_r²SCAN": {"conventional_cell": {"lengths_A": [3.3262, 3.3262, 11.5355], "angles_deg": [90.0, 90.0, 120.0]}, "primitive_vectors_A": [[3.3262, 0.0, 0.0], [-1.6631, 2.8806, 0.0], [0.0, 0.0, 11.5355]], "fractional_sites": [["Nb", 0.3333, 0.6667, 0.5941], ["Nb", 0.6667, 0.3333, 0.0941], ["Nb", 0.6667, 0.3333, 0.4059], ["Nb", 0.3333, 0.6667, 0.9059], ["C", 0.0, 0.0, 0.0], ["C", 0.0, 0.0, 0.5], ["S", 0.3333, 0.6667, 0.25], ["S", 0.6667, 0.3333, 0.75]]}, "notes_on_the_results": {"doubts": ["In HSE06 the program warned of a possible lower state, with a gap or unpaired spins, though true metals can get that warning too. None was searched for.", "For a field along at least one axis, the Hall coefficient's sign depends on the scattering.", "In r²SCAN its bands' parts of the mean Hall coefficient for equal paths nearly cancel, so unequal scattering could change even its sign.", "In r²SCAN its ρλ differs 3.2-fold between directions, so a polycrystal's Hall coefficient can lie far from this mean."]}, "run_times": ["r²SCAN relaxation of the crystal, with a search for lower electronic states, in our DFT code (8 atoms): 119 s on 32 vCPUs (Intel Xeon).", "r²SCAN Fermi sheets at 295 K, with their orbits in a magnetic field, in our DFT code (8 atoms): 398 s on 16 vCPUs (AMD EPYC 9755).", "r²SCAN Fermi sheets at 0 K, with their orbits in a magnetic field, in our DFT code, 2 runs (8 atoms): 13 to 53 s each on 16 vCPUs (AMD EPYC, AMD EPYC 9755).", "PBEsol Fermi sheets at 295 K, with their orbits in a magnetic field, in our DFT code (8 atoms): 218 s on 16 vCPUs (Intel Xeon).", "LAK Fermi sheets at 295 K, with their orbits in a magnetic field, in our DFT code (8 atoms): 155 s on 16 vCPUs (AMD EPYC 9755).", "HSE06 Fermi sheets at 295 K, with their orbits in a magnetic field, in our DFT code (8 atoms): 158 s on 16 vCPUs (AMD EPYC 9755).", "r²SCAN with spin–orbit coupling Fermi sheets at 295 K, with their orbits in a magnetic field, in our DFT code, in which at least one calculation stopped for want of memory: 107 s on 16 vCPUs (Intel Xeon).", "r²SCAN with spin–orbit coupling Fermi sheets at 295 K, with their orbits in a magnetic field, in our DFT code (8 atoms): 39 s on 16 vCPUs (AMD EPYC 9755).", "r²SCAN with spin–orbit coupling Fermi sheets at 295 K, for the sum over their triangles, in our DFT code (8 atoms): 309 s on 16 vCPUs (AMD EPYC)."]}